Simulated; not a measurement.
{"formula": "SrUP2S8", "space_group": "P4_2/mbc", "property": "effective masses", "method": {"name": "r²SCAN+rVV10 without spin–orbit coupling or phonons, as the bare bands' conductivity masses, averaged over each edge's carriers at 300 K", "program": "The DFT code and BoltzTraP2 26.3.1"}, "notes": ["A carrier's mass is the harmonic mean over directions.", "The distance to the next band is the least at one k-point, among the states within 0.1 eV of the edge.", "The masses are averaged over magnetic domains.", "A density-of-states mass is that of one band with both spins which would hold as many carriers.", "The moments are held in their order, which a real crystal may have lost at 300 K. Another order, even of nearly the same energy, can halve or double a heavy mass.", "Values are capped at 50 mₑ. A heavier mass is only rough, and the interpolation's noise can make it far too light.", "In reality an actinide's 5f bands are much changed by spin–orbit coupling and by correlation, which are left out, so the figures for any edge that is made of them are only a rough guide.", "The remaining notes are on the crystal's structure and ground state.", "A partly filled 5f shell has several states in r²SCAN, and a calculation can end in one that is up to 0.1 eV per atom above the lowest, with another gap and another ranking of the magnetic orders.", "The ground state's moments on uranium are the spins alone, without the orbital moments that spin–orbit coupling brings. The real moments on uranium, and their order, may be quite different, or they may vanish.", "r²SCAN puts the filled 5f levels of uranium too high and the empty ones too low, so the real gap may be much wider than r²SCAN's.", "With spin–orbit coupling a gap in r²SCAN+rVV10 is usually too narrow, so it needn't be nearer the real one than the gap without.", "r²SCAN+rVV10 can choose the wrong magnetic order, or give one to a crystal that really has none."], "caution": "Some of these results are doubtful; see the notes after them.", "values": {"electron_mass_mₑ": 25, "electron_masses_by_direction_mₑ": {"in the ab plane": "over 50", "along c": 12}, "electron_density_of_states_mass_mₑ": 6.9, "effective_density_of_conduction_states_at_300_K_per_cm3": 4.6e+20, "conduction_bottom_at": "X", "distance_to_the_next_conduction_band_of_its_spin_eV": 0.0, "distance_to_the_conduction_bottom_of_the_other_spin_eV": 0.89, "hole_mass_mₑ": 15, "hole_masses_by_direction_mₑ": {"in the ab plane": "over 50", "along c": 5.3}, "hole_density_of_states_mass_mₑ": 7.2, "effective_density_of_valence_states_at_300_K_per_cm3": 4.8e+20, "valence_top_at": "Γ", "distance_to_the_next_valence_band_of_its_spin_eV": 0.0, "distance_to_the_valence_top_of_the_other_spin_eV": 0.62}, "structure": {"cell": {"a": 11.01, "c": 9.586}, "sites": [["Sr", "4d", 0, 0.5, 0.25], ["U", "4b", 0, 0, 0.25], ["P", "8h", 0.0359, 0.2376, 0], ["S", "8h", 0.136, 0.0793, 0], ["S", "8h", 0.1369, 0.389, 0], ["S", "16i", 0.0707, 0.7684, 0.1754]], "relaxed_in": "r²SCAN+rVV10", "starting_structure": "a calculated one from the Materials Project"}, "ground_state": {"method": "r²SCAN+rVV10", "program": "dft", "energy_above_hull_meV_per_atom": 0, "magnetic_order": "ferromagnetic", "kind_of_order_is_decided_in_this_method": false}, "notes_on_the_results": {"notes": ["Electrons, whose edge lies at X: 54 mₑ in the ab plane and 12.3 along c, with a harmonic mean of 25.3. Their density-of-states mass, that of one band with both spins which would hold as many carriers as all their valleys do, is 6.93 mₑ. At the edge's own wavevector, the next band of its spin lies 0.02 eV higher. Among the states within 0.1 eV of the edge, that vertical distance falls to zero. The other spin's edge lies about 0.89 eV higher.", "The valence band comes within 0.02 eV of its top at X too.", "Holes, whose edge lies at Γ: 140 mₑ in the ab plane and 5.33 along c, with a harmonic mean of 14.8. Their band comes within 0.02 eV of that edge at X, where the gap counts as direct. Their density-of-states mass, that of one band with both spins which would hold as many carriers as all their valleys do, is 7.17 mₑ. At the edge's own wavevector, the next band of its spin lies 0.04 eV lower. Among the states within 0.1 eV of the edge, that vertical distance falls to zero. The other spin's edge lies about 0.62 eV lower.", "The gap of these bands, 0.81 eV, is well under HSE06's, 2.56, so their edges may be other states than the real ones, or have other shapes.", "The remaining notes are on the crystal's structure and ground state.", "The magnetic order is undecided, since the lowest states are too close to rank with confidence.", "Relaxing the crystal in its magnetic order failed or led to another order, so its structure is not its own minimum.", "A distortion to a lower symmetry shifts atoms by up to 0.02 Å, which is averaged out in the structure that is given.", "The ground state's band edges weren't searched for again with spin–orbit coupling, so its gap with that may be too wide."], "on_the_method": {"known_error": "We have no test on magnets or on bands as narrow as its electrons' and holes', whose masses depend strongly on the functional, and whose real carriers often hop as small polarons."}}, "run_times": {"this_property": ["r²SCAN+rVV10 single point with band energies, 6 runs (48 atoms, 36 k-points, spin-polarised): from 2.2 min (bands at 16 k-points) to 9.8 min (bands at 160 k-points) on 16 vCPUs (AMD EPYC), summing to 45 min.", "BoltzTraP2, band interpolation and Boltzmann transport (48 atoms, 20 bands, 70 irreducible k-points): 4 s on 4 vCPUs (AMD EPYC).", "Together these used 12 vCPU-hours."]}}